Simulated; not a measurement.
{"formula": "Tl3PaF7", "space_group": "Cm", "property": "refractive index and optical absorption", "method": {"name": "r²SCAN by independent particles, moved to HSE06's gap, without excitons, local fields, phonons or spin–orbit coupling", "program": "dft", "known_error": "In our test on PbTe, whose gap spin–orbit coupling nearly closes, this method falsely made it a solar cell of 28% efficiency."}, "notes": ["Spin–orbit coupling, which is left out, splits a partly filled f shell, and may change the gap and this spectrum markedly.", "The onsets share the error of HSE06's gap. We have no test on such magnets, and in our tests on four magnetic dioxides of actinides HSE06 missed the measured gap by 0.3 eV on average.", "Coordinates of k are in the reciprocal axes of the conventional cell.", "The remaining notes are on the crystal's structure and ground state.", "Few compounds of Pa have been made, so a missing competing phase is likelier than usual.", "A partly filled 5f shell has several states in r²SCAN, and a calculation can end in one that is up to 0.1 eV per atom above the lowest, with another gap and another ranking of the magnetic orders.", "r²SCAN puts the filled 5f levels of protactinium too high and the empty ones too low, so the real gap may be much wider than r²SCAN's, as it was by 1.5 to 2 eV in our tests of three dioxides.", "The ground state's two gaps alone don't show whether spin–orbit coupling has inverted the bands.", "With spin–orbit coupling a gap in r²SCAN is usually too narrow, unless the bands are inverted, so it needn't be nearer the real one than the gap without.", "r²SCAN can choose the wrong magnetic order, or give one to a crystal that really has none."], "caution": "Some of these results are doubtful; see the notes after them.", "values": {"refractive_index_at_long_wavelengths": 1.74, "electronic_permittivity": 3.03, "refractive_index_at_589_nm": 1.82, "refractive_index_at_589_nm_by_polarisation": {"nearly perpendicular to the bc plane": 1.77, "along b": 1.81, "at 9° from c": 1.89}, "birefringence_at_long_wavelengths": 0.058, "birefringence_at_589_nm": 0.118, "abbe_number": null, "onset_of_direct_absorption_at_1_per_μm_eV": 2.05, "onset_above_band_gap_eV": 0.06, "onset_of_direct_absorption_at_10_per_μm_eV": 6.1, "direct_absorption_at_589_nm_per_μm": 1.3, "efficiency_of_an_ideal_solar_cell_0.5_μm_thick_by_direct_absorption_percent": 17.5}, "structure": {"cell": {"a": 8.48, "b": 8.496, "c": 7.074, "beta": 117.68}, "sites": [["Tl", "2a", 0, 0, 0], ["Tl", "4b", 0.0148, 0.245, 0.479], ["Pa", "2a", 0.4656, 0, 0.9449], ["F", "2a", 0.1516, 0, 0.7649], ["F", "2a", 0.3749, 0, 0.1957], ["F", "2a", 0.6059, 0, 0.7419], ["F", "4b", 0.1543, 0.3252, 0.1626], ["F", "4b", 0.3736, 0.2292, 0.7525]], "relaxed_in": "r²SCAN", "starting_structure": "a calculated one from the Alexandria database"}, "ground_state": {"method": "r²SCAN", "program": "dft", "energy_above_hull_meV_per_atom": 46, "magnetic_order": "ferromagnetic", "kind_of_order_is_decided_in_this_method": false}, "notes_on_the_results": {"notes": ["Spin–orbit coupling takes much of r²SCAN's gap, so this spectrum, which lacks it, may be far from the real one.", "Every transition is moved up by 1.35 eV, which makes the least direct gap 2.00 eV, as in HSE06. That is also its band gap, to within 0.02 eV.", "The transition across r²SCAN's least direct gap, at a point near k = (0.97, 0, −0.31), is weak: its Kane energy 2|p|²/m is 0.02 eV, as a mean over polarisations. No transition at that point up to 3.0 eV higher has a mean Kane energy of 1 eV.", "Some polarisation reaches 1 per μm at 2.01 eV, and at 2.44 eV all of them do, a spread of 0.43 eV. The first polarisation lies at 6° from c and the last along b, 90° apart.", "Up to 9 eV, the mean ε₂, smoothed by 0.1 eV, has peaks of 0.29 at 2.6 eV, 0.23 at 5.3 eV, 3.0 at 6.6 eV and 3.3 at 7.9 eV.", "Light of 589 nm lies above the direct gap, so the index there is the real part of a complex one, which we haven't tested and which can change fast with the wavelength. The mean index doesn't rise from 656 nm to 486, where it is 1.80 and 1.78, so it has no Abbe number.", "Sunlight (AM1.5G) offers 14.8 mA/cm² above the band gap of 1.99 eV, of which a film 500 nm thick on a mirror, with no reflection at its front, absorbs 11.3. With only the radiative loss of a perfect absorber with that gap, a film's efficiency would be 17.5%. That is as uncertain as the absorption near the edge.", "The shift exceeds the gap that it corrects, so the strength of the absorption near the edge is uncertain. Where that absorption is strong, the index is uncertain too, even at long wavelengths. In a magnet one shift for all transitions is crude, and those within an ion's own shell, which colour many such crystals, are missing. With Tl and Pa, spin–orbit coupling could lower the edge by anything from almost nothing to about 1.2 eV, and no value from this spectrum is corrected for that. If p, d or f levels of Tl and Pa form a band edge, spin–orbit coupling mixes them, which can brighten a weak or forbidden transition, though not one that parity forbids, and can shrink the spread between polarisations. r²SCAN misplaces the f levels of Pa, so the transitions from or to them are unreliable.", "The remaining notes are on the crystal's structure and ground state.", "The ground state's moments on protactinium are the spins alone, without the orbital moments that spin–orbit coupling brings. The real moments on protactinium, and their order, may be quite different, or they may vanish.", "The magnetic order is undecided, since the lowest states are too close to rank with confidence."]}, "run_times": {"this_property": ["HSE06 single point with band energies, 2 runs (11 atoms, 36 k-points, bands at 6 k-points, spin-polarised): 3.7 to 4.7 min each on 16 vCPUs (Intel Xeon).", "PBEsol+U single point, 2 runs (11 atoms, 12 k-points, spin-polarised): 9 to 20 s each on 4 vCPUs (Intel Xeon).", "PBEsol+U search for the lowest filling of the orbitals (11 atoms, 12 k-points, spin-polarised, light settings): 39 s on 4 vCPUs (Intel Xeon).", "r²SCAN single point with independent-particle optics, 2 runs (11 atoms, 6×6×6 k-mesh, spin-polarised): 76 s (1 k-point for the optics, 28 empty bands) and 7.1 min (56 empty bands, k·p interpolation between the k-points) on 16 vCPUs (Intel Xeon).", "Together these used 4.5 vCPU-hours."]}}